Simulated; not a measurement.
{"series": "The Si vacancy on Ni3Si (L12)", "what_changes": "the face", "about": "These values are gathered from the members' own records, and the series may have further members that aren't given here. A pair of members is compared in the methods that have both. The methods disagree on it if two put it in opposite orders, each by more than any stated margin, and it's otherwise too close to tell if one is within that margin. Signs are counted likewise. A percentage is null where the mean size is within the margin. Agreement between methods doesn't show that they're right.", "quantities": [{"quantity": "its migration barrier in the easiest direction, in eV", "methods_and_checks": ["Plane-wave DFT, on the structures of each member's meta-GGA, which began from a learned potential's search. PBEsol and RPBE are single points. A migration barrier is the highest saddle of the lowest route found on which the defect advances without end, over the lowest form that has the same atoms, which needn't lie on that route. The faces are bare and relaxed, and are ideal cuts unless a note says otherwise. A plane's energy here is the mean of an ideal cut's two sides, so a single face of another plane can be lower. This method missed its lab check. The main method differed from 11 measured barriers of a metal's own adatom, on faces of Al, Cu, Ir, Rh and W, by 22% on average (9 too high), and gave no value for 1 more. Our limit for passing is 20%. Vacancies, formation energies and compounds' faces are unchecked."], "members": [{"member": "(100)"}, {"member": "(110)"}]}, {"quantity": "its activation energy in the easiest direction, with its effective formation from the bulk at the exact composition, in eV", "methods_and_checks": ["Plane-wave DFT, on the structures of each member's meta-GGA, which began from a learned potential's search. PBEsol and RPBE are single points. A migration barrier is the highest saddle of the lowest route found on which the defect advances without end, over the lowest form that has the same atoms, which needn't lie on that route. The faces are bare and relaxed, and are ideal cuts unless a note says otherwise. A plane's energy here is the mean of an ideal cut's two sides, so a single face of another plane can be lower. This method missed its lab check. The main method differed from 11 measured barriers of a metal's own adatom, on faces of Al, Cu, Ir, Rh and W, by 22% on average (9 too high), and gave no value for 1 more. Our limit for passing is 20%. Vacancies, formation energies and compounds' faces are unchecked."], "members": [{"member": "(100)"}, {"member": "(110)"}]}]}